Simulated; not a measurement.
{"formula": "PrNi9Si2", "space_group": "I4_1/amd", "property": "optical response and colour of a metal", "method": {"name": "r²SCAN", "program": "our DFT code", "known_error": "In our tests on 21 metals, its reflectance near 633 nm missed the measured one by 4 percentage points in the median, but by 19 to 28 in copper, TiN and AuAl₂, and in an earlier test by 38 in VN."}, "notes": ["The spectrum is that of independent particles, without local fields or spin–orbit coupling. The free electrons' damping isn't calculated, but taken as 0.1 eV. The transitions between bands are smeared by 0.1 eV, and their lifetimes, which would smooth peaks and dips, are left out.", "A reflectance is a flat surface's at normal incidence, and the colour is that of its mirror reflection in daylight. They and ε are means over polarisations. The film is free-standing and has that mean ε, and the sunlight is AM1.5G. The sphere is far smaller than the wavelength, and a value for a range is a mean over photon energy.", "The 4f electrons of Pr are held in the core, so every transition from or to them is missing.", "The lowest plasmon is taken as the first energy at which ε₁ rises through zero with an ε₂ under 2, or under 5 if that zero is sharp. The strongest peak of energy loss can lie far higher. Over 8 eV ε₁ often grazes zero, so the plasmon can be many eV wide, and another zero could have counted. Its energy hasn't been tested against measurement.", "The remaining notes are on the crystal's structure and ground state.", "Pr is calculated as trivalent, with its 4f electrons held in the core, so their moment and levels are left out. Its PAW file is pslibrary's, regenerated with an added f projector that was set by agreement with VASP."], "structure": {"origin_choice": 2, "cell": {"a": 9.744, "c": 6.175}, "sites": [["Pr", "4a", 0, 0.75, 0.125], ["Ni", "4b", 0, 0.25, 0.375], ["Ni", "32i", 0.1251, 0.0462, 0.1894], ["Si", "8d", 0, 0, 0.5]], "relaxed_in": "r²SCAN", "starting_structure": "a calculated one from the Materials Project"}, "values": {"unscreened_plasma_energy_of_free_electrons_eV": 2.85, "least_unscreened_plasma_energy_over_polarisations_eV": 2.26, "polarisation_of_plasmon_and_onset": "along c", "lowest_plasmon_eV": 15.71, "interband_onset_eV": null, "reflectance_percent": {"450 nm": 60, "550 nm": 65, "633 nm": 67, "650 nm": 67}, "permittivity_at_633_nm": {"ε1": -11, "ε2": 24}, "interband_ε2": {"0.5 eV": 88, "0.75 eV": 72, "1 eV": 58, "1.25 eV": 46, "1.5 eV": 38, "2 eV": 23, "3 eV": 10, "5 eV": 6.3}, "plasmonic_quality_−ε1/ε2_at_633_nm": 0.47, "colour_CIELAB": {"L*": 85, "a*": -1, "b*": 4, "C*": 4}, "sunlight_absorbed_by_an_opaque_piece_percent": 33, "daylight_through_a_10_nm_film_percent": 21, "width_of_hyperbolic_range_eV": 0.0, "absorption_of_a_small_sphere_in_water_um2_per_um3": {"400 to 700 nm": 17, "700 to 1350 nm": 3.4}, "mean_interband_ε2_from_800_to_2500_nm": 59}, "ground_state": {"method": "r²SCAN", "program": "our DFT code", "energy_above_hull_meV_per_atom": 0, "magnetic_order_without_4f_moments": "none"}, "notes_on_the_results": {"notes": ["The free electrons' plasma energy is 2.85 eV (2.3 across c and 3.8 along c). The plasmon is given for light polarised along c, where the crystal conducts best. That polarisation's ε₁ first rises through zero at 5.95 eV, but with an ε₂ of 4.5 that is too damped to count as a plasmon. With such a loss a zero counts only if its width is under a fifth of its energy, and this one's width is 2.98 eV. The lowest zero that is sharp, or has little loss, is the plasmon at 15.71 eV.", "For light polarised along c, the ε₂ of the transitions between bands is already over 1 at 0.3 eV, the lowest energy that is looked at, so no onset is given. A clear window, in which it stays under 1 just above the plasmon, is looked for only where the plasmon lies under 5 eV.", "The absorption of a small sphere of it in water has no strong, clear peak between 0.5 and 5 eV, but rises to 62 μm² per μm³ by 5 eV. The sphere's plasmon needs ε₁ near −3.5 and a small ε₂.", "From 6.38 eV to 7.40 eV, ε₁ is negative for one polarisation and positive for another, and that is the widest of several such stretches. But to count as hyperbolic it has to be larger in size than ε₂ in both, and no such range is 0.05 eV wide. Within that stretch it comes nearest at 6.80 eV, where ε is −0.50 + 4.6i across c and 0.48 + 4.4i along c."]}, "run_times": {"this_property": ["Our DFT code, r²SCAN single point with independent-particle optics (24 atoms, 256 k-points, 128-point k-mesh for the optics, 378 bands, k·p interpolation between the k-points): 2.0 min on 16 vCPUs (AMD EPYC)."]}}